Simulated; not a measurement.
{"formula": "C9H8MnO8", "space_group": "P-1", "property": "relaxed structure and formation energy", "method": {"name": "r²SCAN+rVV10", "program": "dft", "known_error": "On molecular and organic crystals with hydrogen in our tests, none with a Hubbard U, it put 14 formation energies 0.1 eV per atom below their measured enthalpies, and made volumes 5% too small, on average. Its competing phases and elements may have used one too. Put on one zero, their energies agreed within 0.13 meV per atom in nine of ten, but about one magnetic run in fifty ended in another state."}, "notes": ["The hull is built from a list of measured and predicted phases of these elements, in the same method. Most of those were relaxed by a learned potential and then loosely by DFT, which in a few left the potential's cell as it was.", "In our tests the cohesive energies of 22 transition metals missed by 0.4 eV per atom on average, and a compound carries its elements' errors in proportion.", "The formation energy leaves out zero-point energy, which matters with so much hydrogen.", "An organic compound can lie far above the hull and still keep, since its bonds change only over high barriers.", "The groups are judged by their atoms' distances, and leave out bonds to metals.", "A label such as H1 counts that element's sites, in the structure's order.", "The formation energy is relative to antiferromagnetic δ-Mn (lower in r²SCAN+rVV10 than its usual form), H₂ molecules, graphite and O₂ molecules.", "Our list of phases has no other structure of this formula, so none was compared.", "Without a U, the gap in r²SCAN+rVV10 of a compound with moments on an open d shell can be several times too narrow.", "r²SCAN+rVV10 can choose the wrong magnetic order, or give one to a crystal that really has none."], "structure": {"cell": {"a": 6.254, "b": 7.275, "c": 10.69, "alpha": 91.67, "beta": 99.17, "gamma": 100.49}, "sites": [["Mn", "2i", 0.2344, 0.377, 0.4189], ["H", "2i", 0.1861, 0.5522, 0.9008], ["H", "2i", 0.2577, 0.8928, 0.9556], ["H", "2i", 0.2553, 0.9584, 0.3203], ["H", "2i", 0.3288, 0.7382, 0.2031], ["H", "2i", 0.3488, 0.1201, 0.1419], ["H", "2i", 0.3366, 0.7137, 0.5768], ["H", "2i", 0.3995, 0.7508, 0.442], ["H", "2i", 0.5103, 0.969, 0.3186], ["C", "2i", 0.106, 0.3569, 0.6796], ["C", "2i", 0.1185, 0.9488, 0.7149], ["C", "2i", 0.1585, 0.2837, 0.8079], ["C", "2i", 0.1774, 0.0964, 0.8227], ["C", "2i", 0.2018, 0.408, 0.9139], ["C", "2i", 0.2442, 0.0379, 0.9435], ["C", "2i", 0.2706, 0.3498, 0.0342], ["C", "2i", 0.2928, 0.1638, 0.0484], ["C", "2i", 0.3242, 0.4831, 0.1464], ["O", "2i", 0.0193, 0.5, 0.6722], ["O", "2i", 0.0857, 0.1083, 0.3252], ["O", "2i", 0.1583, 0.2714, 0.5881], ["O", "2i", 0.2704, 0.8821, 0.679], ["O", "2i", 0.2987, 0.6537, 0.122], ["O", "2i", 0.3688, 0.8791, 0.3199], ["O", "2i", 0.3896, 0.4369, 0.2542], ["O", "2i", 0.4105, 0.6634, 0.5122]], "relaxed_in": "r²SCAN+rVV10", "before_relaxation": {"source": "a measured one from the Crystallography Open Database", "space_group": "P-1", "cell": {"a": 6.4, "b": 7.342, "c": 10.868, "alpha": 92.2, "beta": 100.98, "gamma": 100.02}, "sites": [["Mn", "2i", 0.2281, 0.3768, 0.4188], ["H", "2i", 0.1938, 0.533, 0.9009], ["H", "2i", 0.2494, 0.9173, 0.9487], ["H", "2i", 0.285, 0.944, 0.324], ["H", "2i", 0.317, 0.713, 0.18], ["H", "2i", 0.331, 0.1262, 0.1235], ["H", "2i", 0.358, 0.689, 0.584], ["H", "2i", 0.4, 0.755, 0.454], ["H", "2i", 0.478, 0.95, 0.318], ["C", "2i", 0.1147, 0.3575, 0.6778], ["C", "2i", 0.12, 0.9493, 0.7127], ["C", "2i", 0.1643, 0.2854, 0.8046], ["C", "2i", 0.1798, 0.0987, 0.8201], ["C", "2i", 0.2066, 0.4098, 0.9102], ["C", "2i", 0.2401, 0.0411, 0.9389], ["C", "2i", 0.2682, 0.3503, 0.0303], ["C", "2i", 0.287, 0.1658, 0.0441], ["C", "2i", 0.3156, 0.4811, 0.1439], ["O", "2i", 0.022, 0.494, 0.6677], ["O", "2i", 0.082, 0.1089, 0.3268], ["O", "2i", 0.1771, 0.2788, 0.5906], ["O", "2i", 0.2674, 0.8853, 0.6769], ["O", "2i", 0.2956, 0.6516, 0.1201], ["O", "2i", 0.3682, 0.8798, 0.319], ["O", "2i", 0.3696, 0.4326, 0.2501], ["O", "2i", 0.4155, 0.665, 0.5132]]}}, "values": {"formation_energy_eV_per_atom": -0.796, "energy_above_hull_meV_per_atom": 119, "cohesive_energy_eV_per_atom": 5.19, "band_gap_eV": 2.01, "gap_is_direct": false, "least_direct_gap_eV": 2.02, "density_g_per_cm3": 2.11, "volume_Å3_per_atom": 9.06, "magnetic_order": "antiferromagnetic", "kind_of_order_is_decided_in_this_method": true, "net_moment_μB_per_formula_unit": 0.0, "covalent_groups_of_non_metals_per_formula_unit": {"C9H4O6": 1, "H2O": 2}, "dimensions_of_bonding": 3, "is_polar": false, "nearest_neighbours_Å": {"H–O": 0.99, "H–C": 1.08, "C–O": 1.24, "C–C": 1.38, "Mn–O": 2.08}, "neighbours": {"Mn": "6 O at 2.08 to 2.30 Å [MnO₆ octahedron, uneven bonds, angles 76 to 111°]", "H1, H2 and H5": "1 C at 1.08 Å", "H3, H4, H7 and H8": "1 O at 0.99 to 1.02 Å, facing 1 O at 1.55 to 1.66 Å (O–H···O 174 to 177°)", "H6": "1 O at 0.99 Å, facing 1 O at 1.77 Å (O–H···O 158°)", "C1, C2 and C9": "2 O at 1.24 to 1.31 Å (123 to 126° apart) and 1 C at 1.48 to 1.51 Å", "C3, C4 and C7": "3 C at 1.39 to 1.51 Å", "C5, C6 and C8": "1 H at 1.08 Å and 2 C at 1.38 to 1.40 Å (C–C–C 120 to 121°)", "O1, O2, O3 and O7": "1 C at 1.24 to 1.27 Å and 1 Mn at 2.08 to 2.16 Å (C–O–Mn 126 to 147°)", "O4": "1 C at 1.25 Å", "O5": "1 H at 1.02 Å and 1 C at 1.31 Å", "O6": "2 H at 0.99 and 1.00 Å (105° apart)", "O8": "2 H at 0.99 and 1.00 Å (105° apart) and 2 Mn at 2.29 and 2.30 Å (Mn–O–Mn 104°)"}, "shortest_distances_of_other_pairs_Å": {"Mn–Mn": 3.61}, "lowest_mixture_of_other_formulas": [{"formula": "H2O", "space_group": "R-3", "share_of_atoms": 0.462, "formation_energy_eV_per_atom": -1.067, "structure_is_from": "the Materials Project"}, {"formula": "C", "share_of_atoms": 0.288}, {"formula": "MnCO3", "space_group": "R-3c", "share_of_atoms": 0.192, "formation_energy_eV_per_atom": -1.782, "structure_is_from": "the Materials Project"}, {"formula": "CO2", "space_group": "Pa-3", "share_of_atoms": 0.058, "formation_energy_eV_per_atom": -1.384, "structure_is_from": "the Materials Project"}], "energy_above_that_mixture_meV_per_atom": 119}, "measured": ["Measured at an unlisted temperature: a = 6.400 Å, b = 7.342 Å, c = 10.868 Å, α = 92.20°, β = 100.98° and γ = 100.02° (Inorganic Chemistry, 2008; COD 4305651). The relaxed volume is 4.3% smaller. In the measured cell, the relaxed fractional coordinates put every atom but H within 0.13 Å of its measured place, and every H within 0.30 Å. A measured place of H is often rough, above all where it was found with X-rays, which hardly see H and put it too near the atom that it is bonded to."], "notes_on_the_results": {"notes": ["DFT reaches this structure both by itself and after a learned potential has taken the relaxation's first steps. No distortion of lower symmetry was looked for, except any that an order of spins or orbitals brings, so the crystal may be unstable against one.", "Through its 6 O, Mn shares an edge with 1 Mn. That count leaves out C.", "The band gap is indirect, from the zone-boundary point k = (−0.5, 0.5, 0.5) to the zone-boundary point k = (0, 0.5, −0.5). The least direct gap lies at the zone-boundary point k = (0, 0.5, −0.5). Here k is in the reciprocal axes of the conventional cell."]}, "run_times": {"relaxation_and_ground_state": ["The learned potential PET-OMat, first guess at the structure, which DFT may not use (52 atoms): 20 s on 4 vCPUs (AMD EPYC).", "r²SCAN+rVV10 single point, 23 runs (spin-polarised): from 11 s (52 atoms, 24 k-points, light settings) to 34 s (104 atoms, 12 k-points, light settings) on 16 vCPUs (AMD EPYC), summing to 7.2 min.", "r²SCAN+rVV10 relaxation, 4 runs (52 atoms, spin-polarised): from 27 s (12 k-points, 9 steps) to 93 s (90 k-points, 3 steps) on 16 vCPUs (AMD EPYC), summing to 3.7 min.", "r²SCAN+rVV10 single point with band energies, 2 runs (52 atoms, 90 k-points, spin-polarised): 1.8 min (bands at 45 k-points) and 4.8 min (bands at 88 k-points) on 16 vCPUs (AMD EPYC).", "Together these used 4.7 vCPU-hours."]}}